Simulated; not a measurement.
{"formula": "Y2NiSi3", "space_group": "P6/mmm", "property": "optical response and colour of a metal", "method": {"name": "r²SCAN", "program": "dft", "known_error": "In our tests on 21 metals, its reflectance near 633 nm missed the measured one by 4 percentage points in the median, but by 19 to 28 in copper, TiN and AuAl₂, and in an earlier test by 38 in VN."}, "notes": ["The spectrum is that of independent particles, without local fields or spin–orbit coupling. The free electrons' damping isn't calculated, but taken as 0.1 eV. The transitions between bands are smeared by 0.1 eV, and their lifetimes, which would smooth peaks and dips, are left out.", "A reflectance is a flat surface's at normal incidence, and the colour is that of its mirror reflection in daylight. They and ε are means over polarisations. The film is free-standing and has that mean ε, and the sunlight is AM1.5G. The sphere is far smaller than the wavelength, and a value for a range is a mean over photon energy. The dip is the lowest clear local minimum from 390 to 750 nm, and its place is only rough.", "The lowest plasmon is taken as the first energy at which ε₁ rises through zero with an ε₂ under 2, or under 5 if that zero is sharp. The strongest peak of energy loss can lie far higher. Over 8 eV ε₁ often grazes zero, so the plasmon can be many eV wide, and another zero could have counted. Its energy hasn't been tested against measurement."], "structure": {"cell": {"a": 7.912, "c": 4.083}, "sites": [["Y", "1a", 0, 0, 0], ["Y", "3f", 0.5, 0, 0], ["Ni", "2d", "1/3", "2/3", 0.5], ["Si", "6m", 0.1716, 0.3432, 0.5]], "relaxed_in": "r²SCAN", "starting_structure": "a guess, made by putting other elements into another crystal's structure, and relaxing or resizing it with learned potentials"}, "values": {"unscreened_plasma_energy_of_free_electrons_eV": 3.36, "least_unscreened_plasma_energy_over_polarisations_eV": 3.16, "polarisation_of_plasmon_and_onset": "none, as they are those of the mean ε", "lowest_plasmon_eV": 15.88, "interband_onset_eV": null, "reflectance_percent": {"450 nm": 41, "550 nm": 48, "633 nm": 53, "650 nm": 54}, "permittivity_at_633_nm": {"ε1": 1.1, "ε2": 20}, "dip_in_reflectance": {"wavelength_nm": 460, "reflectance_percent": 41}, "interband_ε2": {"0.5 eV": 28, "0.75 eV": 18, "1 eV": 13, "1.25 eV": 14, "1.5 eV": 18, "2 eV": 18, "3 eV": 14, "5 eV": 10}, "colour_CIELAB": {"L*": 75, "a*": 1, "b*": 6, "C*": 7}, "sunlight_absorbed_by_an_opaque_piece_percent": 51, "daylight_through_a_10_nm_film_percent": 28, "width_of_hyperbolic_range_eV": 0.0, "absorption_of_a_small_sphere_in_water_um2_per_um3": {"400 to 700 nm": 15, "700 to 1350 nm": 5.1}, "mean_interband_ε2_from_800_to_2500_nm": 16}, "ground_state": {"method": "r²SCAN", "program": "dft", "energy_above_hull_meV_per_atom": 0, "magnetic_order": "none"}, "notes_on_the_results": {"notes": ["The free electrons' plasma energy is 3.36 eV (3.5 across c and 3.2 along c). The mean ε₁ first rises through zero at 0.90 eV, but with an ε₂ of 16 that is too damped to count as a plasmon. The lowest zero that is sharp, or has little loss, is the plasmon at 15.88 eV.", "Up to 8 eV, the mean ε₂ of the transitions between bands has a local peak of 28 at 1.7 eV. It is already over 1 at 0.3 eV, the lowest energy that is looked at, so no onset is given. A clear window, in which it stays under 1 just above the plasmon, is looked for only where the plasmon lies under 5 eV.", "At 633 nm, by axis, ε is −1.6 + 20i across c and 6.6 + 18i along c. Depending on the polarisation, it reflects 55% across c and 48% along c, a contrast of 7 points.", "The absorption of a small sphere of it in water has no strong, clear peak between 0.5 and 5 eV, but rises to 51 μm² per μm³ by 5 eV. The sphere's plasmon needs ε₁ near −3.5 and a small ε₂.", "From 3.98 eV to 4.87 eV, ε₁ is negative for one polarisation and positive for another, and that is the widest of several such stretches. But to count as hyperbolic it has to be larger in size than ε₂ in both, and no such range is 0.05 eV wide. Within that stretch it comes nearest at 4.12 eV, where ε is −2.4 + 13i across c and 5.0 + 9.1i along c."]}, "run_times": {"this_property": ["r²SCAN single point with independent-particle optics (12 atoms, 396 k-points, 148 bands, k·p interpolation between the k-points): 98 s on 4 vCPUs (AMD EPYC)."]}}